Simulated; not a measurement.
{"formula": "CuAuIn2", "space_group": "Amm2", "property": "plasma frequency and Fermi velocity", "method": {"name": "r²SCAN", "program": "The DFT code and BoltzTraP2 26.3.1", "known_error": "In our tests on 28 metals, its plasma frequencies missed the measured ones by 13% in the median and were mostly too high, most of all in the magnets Fe and FeSn, at 1.7 and 2.6 times the measured."}, "notes": ["BoltzTraP2 interpolated the bands from 1888 irreducible k-points. The sums over the Fermi surface are at 300 K, without spin–orbit coupling. The plasma frequency is Drude's, unscreened. All electrons are taken to have one mean free path λ, which isn't calculated. Correlations that make electrons heavier are left out."], "values": {"plasma_frequency_eV": 7.88, "rms_fermi_velocity_1e5_m_per_s": 12.2, "resistivity_times_mean_free_path_1e-16_ohm_m2": 9.94, "lowest_plasma_frequency_eV": 7.65, "highest_plasma_frequency_eV": 8.23, "resistivity_times_mean_free_path_along_best_axis_1e-16_ohm_m2": 9.08, "resistivity_times_mean_free_path_along_worst_axis_1e-16_ohm_m2": 10.8}, "structure": {"cell": {"a": 4.163, "b": 3.651, "c": 10.235}, "sites": [["Cu", "2a", 0, 0, 0], ["Au", "2b", 0.5, 0, 0.1593], ["In", "2a", 0, 0, 0.7386], ["In", "2b", 0.5, 0, 0.4364]], "relaxed_in": "r²SCAN", "starting_structure": "a calculated one from the Alexandria database"}, "ground_state": {"method": "r²SCAN", "program": "dft", "energy_above_hull_meV_per_atom": 116, "magnetic_order": "none"}, "notes_on_the_results": {"notes": ["The plasma frequency is 8.23 eV along a, 7.76 along b and 7.65 along c, with a root mean square of 7.88. On their own k-mesh, these sums have 0.31 states per eV and atom at the Fermi level.", "The resistivity times λ is 9.08 × 10⁻¹⁶ Ω m² along a, 10.1 along b and 10.8 along c, with a harmonic mean of 9.94.", "The remaining notes are on the crystal's structure and ground state.", "The crystal's relaxation began in space group Pm with 4 atoms in the primitive cell, and ended within 0.03 Å of the higher symmetry of space group Amm2."]}, "run_times": {"this_property": ["r²SCAN single point with band energies, 3 runs (4 atoms, 576 k-points): from 24 s (bands at 273 k-points) to 30 s (bands at 320 k-points) on 4 vCPUs (AMD EPYC), summing to 79 s.", "r²SCAN single point with band energies, 2 runs (4 atoms, 576 k-points): 10 s (bands at 708 k-points) and 25 s (bands at 1,888 k-points) on 16 vCPUs (AMD EPYC).", "BoltzTraP2, band interpolation and Boltzmann transport, 3 runs (4 atoms, 4 bands): from 7 s (273 irreducible k-points) to 21 s (1,888 irreducible k-points) on 4 vCPUs (AMD EPYC), summing to 38 s.", "Together these used 17 vCPU-minutes."]}}